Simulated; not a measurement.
{"formula": "WPt2Au", "space_group": "P4/mmm", "property": "relaxed structure and formation energy", "method": {"name": "r²SCAN", "program": "our DFT code", "known_error": "On alloys and other crystals with few anions or none in our tests, it missed measured formation enthalpies by 0.05 eV per atom and volumes by 1.5% on average. Its competing phases and elements may have used any of our builds. Put on one zero, their energies agreed within 0.13 meV per atom in nine of ten, but about one magnetic run in fifty ended in another state."}, "notes": ["A learned potential took the relaxation's first steps, and DFT finished it. No distortion of lower symmetry was looked for, except any that an order of spins or orbitals brings, so the crystal may be unstable against one.", "The values with spin–orbit coupling rest on a further run, with no atom moved. All the others leave it out. In our tests on six compounds, our DFT code and VASP differed by 0.01 eV per atom on average in the coupling's effect on the formation energy.", "The hull is built from a list of measured and predicted phases of these elements, in the same method. Most of those were relaxed by a learned potential and then loosely by DFT, which in a few left the potential's cell as it was.", "In our tests the cohesive energies of 22 transition metals missed by 0.4 eV per atom on average, and a compound carries its elements' errors in proportion.", "The states at the Fermi level are averaged over about 0.1 eV.", "The formation energy is relative to bcc W, fcc Pt and fcc Au.", "Our list of phases has no other structure of this formula, so none was compared."], "values": {"formation_energy_eV_per_atom": -0.212, "energy_above_hull_meV_per_atom": 49, "cohesive_energy_eV_per_atom": 5.9, "band_gap_eV": 0.0, "states_at_fermi_level_per_eV_per_atom": 0.48, "unenhanced_sommerfeld_coefficient_mJ_per_K2_per_mol_of_atoms": 1.14, "density_g_per_cm3": 20.14, "volume_Å3_per_atom": 15.89, "magnetic_order": "none", "formation_energy_with_spin_orbit_eV_per_atom": -0.193, "band_gap_with_spin_orbit_eV": 0.0, "states_at_fermi_level_with_spin_orbit_per_eV_per_atom": 0.47, "dimensions_of_bonding": 3, "is_polar": false, "nearest_neighbours_Å": {"W–Pt": 2.72, "Au–Au": 2.82}, "neighbours": {"W": "8 Pt at 2.72 Å and 4 W at 2.82 Å [cuboctahedron]", "Pt": "4 W at 2.72 Å, 4 Pt at 2.82 Å and 4 Au at 2.94 Å [cuboctahedron]", "Au": "4 Au at 2.82 Å and 8 Pt at 2.94 Å [cuboctahedron]"}, "lowest_mixture_of_other_formulas": [{"formula": "WPt2", "space_group": "Immm", "share_of_atoms": 0.75, "formation_energy_eV_per_atom": -0.348, "structure_is_from": "the Materials Project"}, {"formula": "Au", "share_of_atoms": 0.25}], "energy_above_that_mixture_meV_per_atom": 49}, "structure": {"cell": {"a": 2.815, "c": 8.018}, "sites": [["W", "1a", 0, 0, 0], ["Pt", "2h", 0.5, 0.5, 0.2309], ["Au", "1b", 0, 0, 0.5]], "relaxed_in": "r²SCAN", "before_relaxation": {"source": "a calculated one from the Alexandria database", "space_group": "P4/mmm", "cell": {"a": 2.847, "c": 8.037}, "sites": [["W", "1a", 0, 0, 0], ["Pt", "2h", 0.5, 0.5, 0.2307], ["Au", "1b", 0, 0, 0.5]]}}, "notes_on_the_results": {"notes": ["No lower state came from starting with parallel or opposed spins."]}, "run_times": {"relaxation_and_ground_state": ["The learned potential PET-MAD, first guess at the structure, which DFT may not use (4 atoms): 15 s on 4 vCPUs (AMD EPYC).", "Our DFT code, r²SCAN single point, 12 runs: from 5 s (4 atoms, 588 k-points, light settings) to 19 s (8 atoms, 400 k-points, spin-polarised, light settings) on 4 vCPUs (AMD EPYC), summing to 1.8 min.", "Our DFT code, r²SCAN relaxation (4 atoms, 588 k-points, 5 steps): 9 s on 4 vCPUs (AMD EPYC).", "Our DFT code, r²SCAN relaxation (4 atoms, 3,380 k-points, 6 steps): 13 s on 16 vCPUs (AMD EPYC).", "Our DFT code, r²SCAN single point with band energies (4 atoms, 726 k-points, bands at 313 k-points): 10 s on 4 vCPUs (AMD EPYC).", "Our DFT code, r²SCAN single point with density of states (4 atoms, 2,000 k-points): 13 s on 4 vCPUs (AMD EPYC).", "Our DFT code, r²SCAN+SOC single point with density of states (4 atoms, 2,000 k-points): 17 s on 16 vCPUs (AMD EPYC).", "Together these used 18 vCPU-minutes."]}}